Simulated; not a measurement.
{"formula": "PuAlSiH", "space_group": "P-6m2", "property": "Bader charges", "method": {"name": "r²SCAN, with Bader's analysis of the density", "program": "our DFT code", "known_error": "In our tests on over 100 crystals, our DFT code's and VASP's mean charges of an element differed by 0.01 e in the median, and by about 0.3 e at most, in perchlorates, where our DFT code's match a calculation with all the electrons."}, "notes": ["A Bader charge is not an oxidation state: in a salt it's usually smaller, and in an alloy it also counts how the atoms share the space.", "Our own script averages the atoms' charges, and gives any maximum of the density on a bond between two like atoms of a non-metal or metalloid to those atoms.", "Electrons between the atoms, as in an electride, count as an atom's unless the density has a maximum there.", "The values leave out spin–orbit coupling.", "The remaining notes are on the crystal's structure and ground state.", "A partly filled 5f shell has several states in r²SCAN, and a calculation can end in one that is up to 0.1 eV per atom above the lowest, with another gap and another ranking of the magnetic orders. In our tests, r²SCAN's volumes for metals with moments on plutonium ran from 6% too small to 10% too large.", "The ground state's moments on plutonium are the spins alone, without the orbital moments that spin–orbit coupling brings. The real moments on plutonium, and their order, may be quite different, and in many such metals they vanish.", "DFT can miss strong correlation in the 5f bands of plutonium, so the real states at the Fermi level may be quite different.", "r²SCAN can give a metal moments that are too large, or that the real one lacks, and can choose the wrong order."], "caution": "The crystal's structure or ground state is in some doubt; see the notes after the results.", "structure": {"cell": {"a": 4.173, "c": 4.154}, "sites": [["Pu", "1a", 0, 0, 0], ["Al", "1d", "1/3", "2/3", 0.5], ["Si", "1f", "2/3", "1/3", 0.5], ["H", "1c", "1/3", "2/3", 0]], "relaxed_in": "r²SCAN", "starting_structure": "a calculated one, made by putting other elements into a structure from the Materials Project or the Crystallography Open Database and relaxing it with the learned potential PET-OMat"}, "values": {"mean_charges_e": {"Pu": 1.26, "Al": 1.79, "Si": -2.3, "H": -0.75}, "mean_basin_volumes_Å3": {"Pu": 20.9, "Al": 6.9, "Si": 27.7, "H": 7.0}}, "ground_state": {"method": "r²SCAN", "program": "our DFT code", "energy_above_hull_meV_per_atom": 1, "magnetic_order": "antiferromagnetic"}, "notes_on_the_results": {"notes": ["The remaining notes are on the crystal's structure and ground state.", "In its magnetic order, a distortion shifts atoms by up to 0.01 Å, which is averaged out in the structure that is given.", "The ground state's bands, in r²SCAN, touch or overlap only slightly, and that functional can close a real gap.", "Spin–orbit coupling takes the ground state's density of states at the Fermi level from 0.07 to 0.15 per eV per atom."]}, "run_times": {"this_property": ["Our DFT code, r²SCAN single point with Bader charges (8 atoms, 2,176 k-points, spin-polarised): 35 s on 16 vCPUs (AMD EPYC)."]}}